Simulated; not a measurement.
{"formula": "Ni3Pd2Pt3", "space_group": "C2/m", "property": "orbital make-up of the electronic states", "method": {"name": "r²SCAN, with Löwdin's projections of the states", "program": "our DFT code", "known_error": "In our tests on 61 crystals, our DFT code and VASP agreed within 0.05 eV on a centre and 1 point on a share nine times in ten, but another choice of orbitals often changes a share by 10 to 60% of itself, and typically moves a centre by 0.1 eV, or by 0.3 for an early metal's d and 0.7 for a metal's p."}, "notes": ["Our DFT code projects the states on free atoms' orbitals, made orthogonal by Löwdin's method, and our own script averages over energy, so counts and shares are approximate.", "A shell's centre is the mean energy of the middle 80% of its filled states, over all its element's atoms, and its marks are the means around their 10% and 90% points. Its count includes its share of the bonds, so a formally empty shell has one too.", "Energies are from the Fermi level, and states are counted down to −12 eV. A shell may have gaps between its marks, so its centre is a mean and needn't be a level. Weight in a distant band can pull a mark far out, and the centre too.", "Densities of states are of both spins, and are converged to about 5%, except beside narrow peaks and in dips. Those at the Fermi level are averaged over about 0.1 eV, so beside a steep edge they take in its tail.", "The rest of the states lies in shells that aren't named, such as most elements' outer s, or in no orbital, as between the atoms. Most metals' empty p shells aren't projected on, so their neighbours' counts and shares take in part of that weight.", "These states are calculated without spin–orbit coupling, which would split Pt 5d.", "The remaining notes are on the crystal's structure and ground state.", "r²SCAN can give a metal moments that are too large, or that the real one lacks, and can choose the wrong order."], "values": {"filled_shells": {"Ni 3d": {"electrons_per_atom": 8.7, "centre_eV": -2.2, "lower_mark_eV": -4.3, "upper_mark_eV": -0.8}, "Pd 4d": {"electrons_per_atom": 9.3, "centre_eV": -3.07, "lower_mark_eV": -5.4, "upper_mark_eV": -0.8}, "Pt 5d": {"electrons_per_atom": 9.0, "centre_eV": -3.55, "lower_mark_eV": -5.9, "upper_mark_eV": -0.8}}, "states_at_the_fermi_level_per_eV_per_atom": 0.75, "mean_states_per_eV_per_atom_in_ranges_from_the_fermi_level": {"−1.5 to 0 eV": 1.5, "−0.3 to 0 eV": 0.81, "0 to 0.3 eV": 0.8, "0 to 1.5 eV": 0.6}, "shares_at_the_fermi_level_percent": {"Ni 3d": 34, "Pt 5d": 33, "Pd 4d": 21, "the rest": 12}, "states_at_the_fermi_level_per_eV_per_atom_of_its_element": {"Ni 3d": 0.69, "Pd 4d": 0.63, "Pt 5d": 0.67}}, "structure": {"cell": {"a": 5.334, "b": 10.915, "c": 4.588, "beta": 124.33}, "sites": [["Ni", "2a", 0, 0, 0], ["Ni", "4h", 0, 0.3776, 0.5], ["Pd", "4g", 0, 0.2504, 0], ["Pt", "2b", 0, 0.5, 0], ["Pt", "4h", 0, 0.1224, 0.5]], "relaxed_in": "r²SCAN", "starting_structure": "a calculated one from the Alexandria database"}, "ground_state": {"method": "r²SCAN", "program": "our DFT code", "energy_above_hull_meV_per_atom": 49, "magnetic_order": "ferromagnetic"}, "notes_on_the_results": {"notes": ["Within 1.5 eV of the Fermi level the density of states, per eV and atom and averaged over about 0.1 eV, is highest (2.03) at the lower end of that range. Within 1.5 eV of the Fermi level it is lowest (0.28) at +1.30 eV."]}, "run_times": {"this_property": ["Our DFT code, r²SCAN single point with density of states (8 atoms, 9×9×9 k-mesh, 16×16×16 k-mesh for the density of states, spin-polarised): 3.2 min on 16 vCPUs (Intel Xeon)."]}}